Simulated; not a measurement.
{"formula": "Pd3Pt2Sb2", "space_group": "C2/m", "property": "band gap", "method": {"name": "HSE06, without phonons or spin–orbit coupling, but for the values that name the coupling", "program": "dft", "known_error": "In our tests HSE06 closed several narrow gaps, of up to 0.3 eV, and an optical one of 0.75 eV. A zero can also be false where the real crystal has a lower symmetry."}, "values": {"band_gap_eV": 0.0, "band_gap_with_spin_orbit_eV": 0.0}, "structure": {"cell": {"a": 8.718, "b": 3.897, "c": 8.276, "beta": 118.21}, "sites": [["Pd", "2a", 0, 0, 0], ["Pd", "4i", 0.2725, 0, 0.3893], ["Pt", "4i", 0.2294, 0, 0.8572], ["Sb", "4i", 0.4884, 0, 0.7448]], "relaxed_in": "r²SCAN", "starting_structure": "a calculated one from the Alexandria database"}, "ground_state": {"method": "r²SCAN", "program": "dft", "energy_above_hull_meV_per_atom": 60, "band_gap_eV": 0.0, "band_gap_with_spin_orbit_eV": 0.0, "magnetic_order": "none"}, "notes_on_the_results": {"notes": ["When HSE06 is made self-consistent with spin–orbit coupling, there is still no gap."]}, "run_times": {"this_property": ["HSE06 single point with band energies (7 atoms, 147 k-points, bands at 10 k-points): 13 s on 16 vCPUs (AMD EPYC).", "r²SCAN+SOC single point with band energies (7 atoms, 240 k-points, with a search for the band edges over many further k-points): 20 s on 16 vCPUs (AMD EPYC).", "HSE06+SOC single point with band energies (7 atoms, 147 k-points, bands at 5 k-points): 3.2 min on 32 vCPUs (Intel Xeon).", "Together these used 1.9 vCPU-hours."]}}